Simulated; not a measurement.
{"formula": "MgAlCrO4", "space_group": "Imma", "property": "infrared spectrum", "method": {"name": "r²SCAN+U (U = 1 eV on Cr), from the harmonic vibrations at Γ and the Born charges, with those charges from Berry phases, and with the electronic permittivity in HSE06", "program": "dft", "known_error": "In our tests of r²SCAN on 200 measured infrared and Raman lines of 41 crystals, half of the frequencies were within 1.6% and nine in ten within 7%, soft ones worst, but no intensity was compared with a measurement; none of those tests was on a magnet."}, "notes": ["In our tests HSE06's electronic permittivity was 5% below the measured one in MnO, and 7 to 25% below PBEsol+U's in four oxides.", "By symmetry, the optical modes are 5Ag + 2B1g + 4B2g + 4B3g, seen in Raman spectra alone; 8B1u + 6B2u + 6B3u, seen in infrared spectra alone; and 4Au, seen in neither.", "Only a few kinds of bond are examined in naming a mode's motion, so it may also stretch others.", "The lines are at their harmonic, transverse frequencies. Stability away from Γ wasn't calculated. Intensities are areas, averaged over directions and for a mole of the formula as it's written. A relative one has the largest as 100, and is null where symmetry forbids the line. Brackets give the direction of the field that is absorbed. Only the main shares of the kinetic energy are given.", "The remaining notes are on the crystal's structure and ground state.", "In our tests on oxides, the gap in r²SCAN with a U missed measured ones by 0.5 eV on average, and was about as often too wide as too narrow.", "r²SCAN+U can choose the wrong magnetic order, or give one to a crystal that really has none."], "caution": "Some of these results are doubtful; see the notes after them.", "structure": {"cell": {"a": 5.765, "b": 5.825, "c": 8.265}, "sites": [["Mg", "4e", 0, 0.25, 0.6254], ["Al", "4c", 0.25, 0.25, 0.25], ["Cr", "4a", 0, 0, 0], ["O", "8h", 0, 0.0296, 0.2412], ["O", "8i", 0.2331, 0.25, 0.0198]], "relaxed_in": "r²SCAN+U (U = 1 eV on Cr)", "starting_structure": "a calculated one, made by putting other elements into a structure from the Materials Project or the Crystallography Open Database and relaxing it with the learned potential PET-OMat"}, "values": {"infrared_active_lines": 20, "strongest_line_cm-1": 491, "its_intensity_km_per_mol": 636, "total_intensity_km_per_mol": 4776, "highest_polar_longitudinal_frequency_cm-1": 800, "lines": [{"frequency_cm-1": 224, "symmetry": "B2u (∥ b)", "relative_intensity": 0, "raman_active": false, "kinetic_energy": "Cr 66%, O 20%"}, {"frequency_cm-1": 231, "symmetry": "Au", "relative_intensity": null, "raman_active": false, "kinetic_energy": "Cr 57%, O 22%, Al 21%"}, {"frequency_cm-1": 245, "symmetry": "B3u (∥ a)", "relative_intensity": 1, "raman_active": false, "kinetic_energy": "Al 52%, Cr 24%, O 23%"}, {"frequency_cm-1": 264, "symmetry": "B1u (∥ c)", "relative_intensity": 3, "raman_active": false, "kinetic_energy": "Cr 36%, Mg 33%, O 22%"}, {"frequency_cm-1": 269, "symmetry": "B2u (∥ b)", "relative_intensity": 6, "raman_active": false, "kinetic_energy": "Mg 46%, Cr 34%, O 19%"}, {"frequency_cm-1": 290, "symmetry": "B3g", "relative_intensity": null, "raman_active": true, "kinetic_energy": "Mg 66%, O 34%"}, {"frequency_cm-1": 295, "symmetry": "B3u (∥ a)", "relative_intensity": 6, "raman_active": false, "kinetic_energy": "Mg 51%, Al 27%, O 22%"}, {"frequency_cm-1": 304, "symmetry": "B2g", "relative_intensity": null, "raman_active": true, "kinetic_energy": "Mg 66%, O 34%"}, {"frequency_cm-1": 313, "symmetry": "Ag", "relative_intensity": null, "raman_active": true, "kinetic_energy": "Mg 72%, O 28%"}, {"frequency_cm-1": 341, "symmetry": "B1g", "relative_intensity": null, "raman_active": true, "kinetic_energy": "O 100%", "motion": "stretches Al–O"}, {"frequency_cm-1": 341, "symmetry": "B1u (∥ c)", "relative_intensity": 0, "raman_active": false, "kinetic_energy": "Cr 58%, Al 29%"}, {"frequency_cm-1": 355, "symmetry": "Au", "relative_intensity": null, "raman_active": false, "kinetic_energy": "Al 74%, Cr 26%"}, {"frequency_cm-1": 387, "symmetry": "B2g", "relative_intensity": null, "raman_active": true, "kinetic_energy": "O 88%"}, {"frequency_cm-1": 412, "symmetry": "B3g", "relative_intensity": null, "raman_active": true, "kinetic_energy": "O 93%"}, {"frequency_cm-1": 434, "symmetry": "Ag", "relative_intensity": null, "raman_active": true, "kinetic_energy": "O 97%"}, {"frequency_cm-1": 446, "symmetry": "B2u (∥ b)", "relative_intensity": 83, "raman_active": false, "kinetic_energy": "O 71%, Cr 15%", "motion": "stretches Al–O"}, {"frequency_cm-1": 447, "symmetry": "B3u (∥ a)", "relative_intensity": 95, "raman_active": false, "kinetic_energy": "O 63%, Al 36%", "motion": "stretches Al–O"}, {"frequency_cm-1": 456, "symmetry": "B1u (∥ c)", "relative_intensity": 86, "raman_active": false, "kinetic_energy": "Mg 27%, Cr 27%, O 23%"}, {"frequency_cm-1": 457, "symmetry": "Au", "relative_intensity": null, "raman_active": false, "kinetic_energy": "O 78%, Cr 17%"}, {"frequency_cm-1": 465, "symmetry": "B1g", "relative_intensity": null, "raman_active": true, "kinetic_energy": "O 100%"}, {"frequency_cm-1": 474, "symmetry": "B2u (∥ b)", "relative_intensity": 88, "raman_active": false, "kinetic_energy": "O 38%, Cr 32%, Mg 15%"}, {"frequency_cm-1": 480, "symmetry": "B3u (∥ a)", "relative_intensity": 60, "raman_active": false, "kinetic_energy": "Al 58%, Mg 19%, O 19%", "motion": "stretches Al–O"}, {"frequency_cm-1": 491, "symmetry": "B1u (∥ c)", "relative_intensity": 100, "raman_active": false, "kinetic_energy": "O 52%, Al 37%", "motion": "stretches Al–O"}, {"frequency_cm-1": 513, "symmetry": "B3u (∥ a)", "relative_intensity": 32, "raman_active": false, "kinetic_energy": "O 60%, Cr 30%"}, {"frequency_cm-1": 516, "symmetry": "B2u (∥ b)", "relative_intensity": 24, "raman_active": false, "kinetic_energy": "O 48%, Mg 21%, Al 19%"}, {"frequency_cm-1": 537, "symmetry": "B3g", "relative_intensity": null, "raman_active": true, "kinetic_energy": "O 76%, Mg 24%", "motion": "stretches Mg–O"}, {"frequency_cm-1": 547, "symmetry": "Au", "relative_intensity": null, "raman_active": false, "kinetic_energy": "O 100%"}, {"frequency_cm-1": 559, "symmetry": "B2g", "relative_intensity": null, "raman_active": true, "kinetic_energy": "O 87%"}, {"frequency_cm-1": 559, "symmetry": "Ag", "relative_intensity": null, "raman_active": true, "kinetic_energy": "O 80%, Mg 20%", "motion": "stretches Mg–O"}, {"frequency_cm-1": 561, "symmetry": "B1u (∥ c)", "relative_intensity": 0, "raman_active": false, "kinetic_energy": "O 60%, Al 23%"}, {"frequency_cm-1": 591, "symmetry": "B1u (∥ c)", "relative_intensity": 3, "raman_active": false, "kinetic_energy": "Al 47%, O 34%, Cr 15%"}, {"frequency_cm-1": 632, "symmetry": "B2u (∥ b)", "relative_intensity": 61, "raman_active": false, "kinetic_energy": "O 66%, Al 23%", "motion": "stretches Al–O and Mg–O"}, {"frequency_cm-1": 638, "symmetry": "Ag", "relative_intensity": null, "raman_active": true, "kinetic_energy": "O 95%"}, {"frequency_cm-1": 638, "symmetry": "B2g", "relative_intensity": null, "raman_active": true, "kinetic_energy": "O 92%", "motion": "stretches Mg–O"}, {"frequency_cm-1": 643, "symmetry": "B3g", "relative_intensity": null, "raman_active": true, "kinetic_energy": "O 97%"}, {"frequency_cm-1": 648, "symmetry": "B1u (∥ c)", "relative_intensity": 59, "raman_active": false, "kinetic_energy": "O 71%, Al 15%", "motion": "stretches Mg–O and Al–O"}, {"frequency_cm-1": 662, "symmetry": "B3u (∥ a)", "relative_intensity": 43, "raman_active": false, "kinetic_energy": "O 75%", "motion": "stretches Mg–O and Al–O"}, {"frequency_cm-1": 686, "symmetry": "B1u (∥ c)", "relative_intensity": 0, "raman_active": false, "kinetic_energy": "O 98%", "motion": "stretches Mg–O and Al–O"}, {"frequency_cm-1": 721, "symmetry": "Ag", "relative_intensity": null, "raman_active": true, "kinetic_energy": "O 100%", "motion": "stretches Mg–O"}]}, "ground_state": {"method": "r²SCAN+U", "program": "dft", "energy_above_hull_meV_per_atom": 2, "magnetic_order": "antiferromagnetic"}, "notes_on_the_results": {"notes": ["The second strongest line, at 447 cm⁻¹, is 95% as strong as the strongest, so a small error could make them change places.", "The Born charges, as means over directions and each element's atoms, are 2.15 for Mg, 2.85 for Al, 2.75 for Cr and −1.94 for O. A line's dipole needn't follow from the mean Born charges, since their principal values run from 2.06 to 3.91 for Al, from 2.01 to 3.92 for Cr and from −2.29 to −1.57 for O."]}, "run_times": {"this_property": ["r²SCAN+U finite-difference Γ-point phonons with their ground state (28 atoms, 36 k-points, spin-polarised): 3.4 min on 16 vCPUs (Intel Xeon).", "r²SCAN+U single point with Berry-phase polarisation (28 atoms, 48 k-points, spin-polarised): 13 s on 4 vCPUs (AMD EPYC).", "r²SCAN+U single point with Berry-phase polarisation, 15 runs (28 atoms, 48 k-points, spin-polarised): 10 to 30 s each on 16 vCPUs, summing to 4.6 min.", "HSE06 single point (28 atoms, 8 k-points, spin-polarised): 9 s on 16 vCPUs (AMD EPYC).", "HSE06 DFPT permittivity and Born charges with their ground state (28 atoms, 8 k-points, further k-points of its own for the field's response, spin-polarised): 5.2 min on 16 vCPUs (Intel Xeon).", "Together these used 3.6 vCPU-hours."]}}